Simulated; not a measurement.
{"step": "COH* → OH* + C*", "face": "δ-Ni₂Si(100)", "about": "Part of a network of reactions for the thermal atomic layer deposition of Ni2Si on itself. The slab was cut from the crystal at rev-vdW-DF2's lattice (a = 5.016, b = 3.715, c = 7.040 Å), and is 6.9 Å thick, with its lowest 44% of atoms held and Ni outermost. In rev-vdW-DF2 it had the lowest surface energy, by only 1 to 3%, of 57 endings of 9 low-index faces that aren't polar, each in its smallest cell, at chemical potentials midway between those of the film's equilibria with its two neighbouring solids. In rev-vdW-DF2's tests of this slab with Cl, CO and an adatom, a finer k-mesh than the energies' moved an energy of adsorption by up to 0.007 eV (0.5%), a wider cell (where the site was the same) by 0.009 eV (0.7%), and more held layers by 0.07 eV (5.0%), where the percentages are of those energies' mean size. The film is taken to be this form of the crystal, though it may grow in another, or be amorphous.", "method": "Plane-wave PAW DFT in our DFT code. rev-vdW-DF2 made the structures and vibrations, from starts that learned potentials proposed, and r²SCAN+rVV10, optB88-vdW and RPBE are single points on those structures. optB88-vdW is close kin to rev-vdW-DF2, so their agreement shows little, and RPBE has no dispersion, so it binds large fragments too weakly. A star marks what is adsorbed. Each fragment is alone in its cell on a clean face, where a film that grows is crowded and rough. Energies are electronic, with no zero-point energy unless they say so. The slab is Ni48Si24, with its lowest 32 atoms held, in a cell of 1.05 nm² by 22.5 Å, with a dipole correction. Its k-mesh is 2×2 shifted for structures and 3×3 for energies, which are extrapolated from a Gaussian smearing of 0.2 eV. Each energy had a search for lower electronic states. rev-vdW-DF2's also tested for a magnet, and the other methods have spin only where it found one. Wavenumbers are with the slab held still, so by the reduced mass the stretch of a bond to one of its atoms is too low, by up to about half where that atom is much the lighter. Reactants and products are each at their lowest found, and apart, from runs that aren't among those timed here. Atoms count as bonded within 1.22 times the sum of their covalent radii plus 0.1 Å, and hollows of different stacking aren't told apart.", "search": "The learned potential PET-MAD began 18 scans and 40 guesses with the bonds half made, and refined the lowest, which it also tried at 24 other places. Another learned potential climbed from 32 copies of the lowest tops. DFT tried 4 of the lowest paths, and a lower one may exist. Moves between sites and conformers are taken to be faster than the step. One calculator jumped between all these structures, which is the likely cause of any warning on its trajectory's energy.", "known_errors": ["Against 15 barriers of small molecules on Ru, Rh, Ir and NiAl, derived from measurements (three are those of functionals that match molecular beams, one of them RPBE), the mean absolute error was 0.41 eV (46% of the mean size) in rev-vdW-DF2, 0.50 (55%) in r²SCAN+rVV10, 0.35 (39%) in optB88-vdW and 0.16 (18%) in RPBE. On average rev-vdW-DF2 put the 7 from the gas 0.56 eV (77%) too low, the 5 splittings on the surface 0.29 eV (31%) too low and the 3 recombinations 0.28 eV (22%) too high. In rev-vdW-DF2, 29 differences between them of over 0.2 eV (0.87 on average) were 58% off, and 86% had the right sign. So rev-vdW-DF2 missed our pass mark (0.2 eV and 25%, with differences under 50% off and 85% right in sign). RPBE met it. Trends between faces are barely tested. No measured case had a halogen, a precursor or a large ligand, or was on Mo or a silicide.", "A random 162 steps were searched again on PET-MAD alone, about three times as hard and from another seed. In rev-vdW-DF2 its top was over 0.1 eV lower (about 14% of a typical barrier) in 24, and that much higher in 11. Only 10 of the lower ones were converged saddles that lead to the products, and those were at most 0.5 eV lower.", "As a test of the program alone, VASP made r²SCAN+rVV10 single points on the same structures for 1099 steps of smaller fragments without spin. Its barriers differed from our DFT code's by a mean 0.004 eV (0.6% of their mean size), and by at most 0.03."], "outcome": "The top is a saddle that was converged on DFT's forces, with a negative curvature along its mode. DFT relaxations from its two sides gave the structures before and after it. Those could stop at 0.05 eV/Å, so either may be a shelf and no true minimum.", "top_above_the_reactants_eV": {"rev-vdW-DF2": 1.09, "r²SCAN+rVV10": 1.06, "optB88-vdW": 1.11, "RPBE": 1.18, "range": "0.12 eV, 11% of their mean size (0.05 eV without RPBE)"}, "reaction_energy_eV": {"rev-vdW-DF2": -0.39, "r²SCAN+rVV10": -0.58, "optB88-vdW": -0.37, "RPBE": -0.21, "range": "0.37 eV, 95% of their mean size (0.21 eV without RPBE)", "signs": "agree"}, "rates": {"about": "By transition-state theory, at kT/h over the highest in free energy of the top and the two sides, with no tunnelling, diffusion or count of equivalent paths. Where two fragments meet, a constant is per site, and is to be multiplied by both coverages. The adsorbate's atoms vibrate harmonically on a rigid slab, with imaginary modes and those under 50 cm⁻¹ raised to that, which understates the entropy of what is loosely bound.", "°C": [200, 300, 400], "forward": {"rev-vdW-DF2_zero_point_change_to_the_top_eV": -0.05, "rev-vdW-DF2_prefactor_over_the_top_at_300_°C_per_s": "4.2e+12", "log10_rate_constant_per_s": {"rev-vdW-DF2": [1.5, 3.4, 4.8], "r²SCAN+rVV10": [1.8, 3.7, 5.1], "optB88-vdW": [1.3, 3.3, 4.7], "RPBE": [0.5, 2.7, 4.2], "range": [1.3, 1.0, 0.9], "range_without_RPBE": [0.5, 0.4, 0.4]}}, "backward": {"rev-vdW-DF2_zero_point_change_to_the_top_eV": -0.03, "rev-vdW-DF2_prefactor_over_the_top_at_300_°C_per_s": "1.1e+13", "log10_rate_constant_per_s": {"rev-vdW-DF2": [-2.5, 0.3, 2.2], "r²SCAN+rVV10": [-4.2, -1.1, 1.0], "optB88-vdW": [-2.4, 0.3, 2.3], "RPBE": [-1.4, 1.1, 2.9], "range": [2.8, 2.2, 1.9], "range_without_RPBE": [1.8, 1.4, 1.3]}}}, "in_rev-vdW-DF2": {"apart": {"COH*": "C to 2 Ni and 1 Si", "C*": "C to 3 Ni and 1 Si", "OH*": "O to 1 Ni and 1 Si"}, "along_the_path": {"before": {"eV_against_the_top_on_the_structures_mesh": -1.09, "parting_C1–O2_Å": 1.34, "bonded": "C to 2 Ni and 1 Si"}, "top": {"eV_against_the_top_on_the_structures_mesh": 0.0, "parting_C1–O2_Å": 2.15, "bonded": "C to 3 Ni and 1 Si; O to 1 Ni"}, "after": {"eV_against_the_top_on_the_structures_mesh": -1.16, "parting_C1–O2_Å": 3.4, "bonded": "C to 3 Ni and 1 Si; O to 1 Ni and 1 Si"}}, "at_the_top": {"bonds_to_the_slab_Å": {"C1–Ni(s)": [1.8, 1.86, 1.99], "C1–Si(s)": [1.93], "O2–Ni(s)": [1.89]}, "own_bonds_Å": {"O2–H3": 0.97}, "bader_charge_e": -1.32, "bader_charges_e": {"C1": -0.94, "O2": -0.91, "H3": 0.53}, "work_function_eV": {"clean": 4.95, "with_it": 5.24}, "d_band_centre_of_the_bonded_atoms_when_clean_eV": -1.52, "largest_move_of_a_slab_atom_Å": 0.45, "wavenumbers_cm-1": "180i 85 330 336 430 502 679 822 3664", "structure_Å": "C1 0.00 0.00 0.34; O2 -1.04 0.94 1.97; H3 -1.35 0.07 2.29; Ni(s) -0.79 -0.78 -1.31; Si(s) 0.91 1.02 -1.02; Ni(s) 1.19 -1.32 0.06; Ni(s) -1.44 1.15 0.13"}}, "run_times": ["a search for a fragment's poses with the learned potential PET-MAD (75 atoms): 189 s on 16 vCPUs (AMD EPYC).", "a search for a step's saddles with the learned potential PET-MAD (75 atoms): 1,474 s on 16 vCPUs (AMD EPYC).", "rev-vdW-DF2 search for a saddle and its ends in our DFT code, with the learned potential PET-MAD choosing the steps, 2 runs (75 atoms): 658 to 800 s each on 16 vCPUs (AMD EPYC).", "rev-vdW-DF2 relaxation of a slab in our DFT code (72 atoms): 23 s on 16 vCPUs (AMD EPYC).", "rev-vdW-DF2 single point on a slab in our DFT code, with a search for lower electronic states, 3 runs (72 to 75 atoms): 21 to 200 s each on 16 vCPUs (AMD EPYC).", "r²SCAN+rVV10 single point on a slab in our DFT code, with a search for lower electronic states, 2 runs (72 to 75 atoms): 89 to 137 s each on 16 vCPUs (AMD EPYC).", "optB88-vdW single point on a slab in our DFT code, with a search for lower electronic states, 2 runs (72 to 75 atoms): 32 to 41 s each on 16 vCPUs (AMD EPYC).", "RPBE single point on a slab in our DFT code, with a search for lower electronic states, 2 runs (72 to 75 atoms): 26 to 32 s each on 16 vCPUs (AMD EPYC).", "searches for saddles and their ends with a learned potential, and not DFT (75 atoms): 25 s on one shared H100.", "rev-vdW-DF2 force constants of an adsorbate by finite differences in our DFT code (75 atoms): 490 s on 16 vCPUs (Intel Xeon)."]}